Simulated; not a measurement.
{"formula": "Mg2Co5NiB2", "space_group": "P4/mbm", "property": "plasma frequency and Fermi velocity", "method": {"name": "r²SCAN", "program": "The DFT code and BoltzTraP2 26.3.1", "known_error": "In our tests on 28 metals, its plasma frequencies missed the measured ones by 13% in the median and were mostly too high, most of all in the magnets Fe and FeSn, at 1.7 and 2.6 times the measured."}, "notes": ["BoltzTraP2 interpolated the bands from 672 irreducible k-points. The sums over the Fermi surface are at 300 K, without spin–orbit coupling. The plasma frequency is Drude's, unscreened. All electrons are taken to have one mean free path λ, which isn't calculated. Correlations that make electrons heavier are left out.", "These are the figures of the magnetic order that is given, and can change much with that order.", "The remaining notes are on the crystal's structure and ground state.", "r²SCAN puts the magnetic metals Cr, Fe and Co too low in energy beside many of their compounds, so one that has been made can seem unstable, most of all where that element is among its competing phases.", "r²SCAN can give a metal moments that are too large, or that the real one lacks, and can choose the wrong order."], "structure": {"cell": {"a": 8.61, "c": 2.843}, "sites": [["Mg", "4g", 0.1759, 0.6759, 0], ["Co", "2c", 0, 0.5, 0.5], ["Co", "8j", 0.069, 0.2173, 0.5], ["Ni", "2a", 0, 0, 0], ["B", "4g", 0.3766, 0.8766, 0]], "relaxed_in": "r²SCAN", "starting_structure": "a calculated one from the Alexandria database"}, "values": {"plasma_frequency_eV": 2.56, "rms_fermi_velocity_1e5_m_per_s": 2.25, "resistivity_times_mean_free_path_1e-16_ohm_m2": 21.9, "lowest_plasma_frequency_eV": 1.73, "highest_plasma_frequency_eV": 3.7, "resistivity_times_mean_free_path_along_best_axis_1e-16_ohm_m2": 11.0, "resistivity_times_mean_free_path_along_worst_axis_1e-16_ohm_m2": 43.8, "spin_polarisation_of_current_percent": 53}, "ground_state": {"method": "r²SCAN", "program": "dft", "energy_above_hull_meV_per_atom": 126, "magnetic_order": "ferrimagnetic"}, "notes_on_the_results": {"notes": ["The plasma frequency is 1.73 eV in the ab plane and 3.70 along c, with a root mean square of 2.56.", "The resistivity times λ is 43.8 × 10⁻¹⁶ Ω m² in the ab plane and 11.0 along c, with a harmonic mean of 21.9.", "The mean plasma frequency is 2.24 eV for the majority spin and 1.25 eV for the minority spin, which add in squares. In these sums the two spins have 0.15 and 0.38 states per eV and atom, with root-mean-square velocities of 3.72 and 1.29 × 10⁵ m/s. With one relaxation time, the current's spin polarisation is 53%, in favour of the majority spin."]}, "run_times": {"this_property": ["r²SCAN single point with band energies, 12 runs (20 atoms, 384 k-points, spin-polarised): from 37 s to 2.3 min (both of those: bands at 160 k-points) on 16 vCPUs, summing to 16 min.", "BoltzTraP2, band interpolation and Boltzmann transport, 4 runs (20 atoms, 30 bands): from 9 s (120 irreducible k-points) to 15 s (672 irreducible k-points) on 4 vCPUs (Intel Xeon), summing to 43 s.", "Together these used 4.3 vCPU-hours."]}}